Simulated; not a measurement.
{"formula": "Zr2Cr4Si5", "space_group": "Ibam", "property": "vacancy", "of": {"defect": "Zr vacancy", "charge": 0}, "method": {"name": "r²SCAN supercell, relaxed in a fixed cell", "program": "dft", "known_error": "In 25 pure metals the vacancy's energy was 0.3 eV from the measured one on average and up to 1.1 eV off; no alloy or metallic compound was checked, and of magnetic compounds only two oxides, whose O vacancies were 0.3 and 0.9 eV too high."}, "notes": ["It is in an antiferromagnetic supercell of 88 atoms that repeats every 9.3 Å.", "In the compound the chemical potential of Zr is at most its element's, and wherever it is lower, the vacancy costs less by as much.", "The remaining notes are on the crystal's structure and ground state.", "r²SCAN puts the magnetic metals Cr, Fe and Co too low in energy beside many of their compounds, so one that has been made can seem unstable, most of all where that element is among its competing phases.", "r²SCAN can give a metal moments that are too large, or that the real one lacks, and can choose the wrong order."], "caution": "The crystal's structure or ground state is in some doubt; see the notes after the results.", "structure": {"cell": {"a": 7.671, "b": 16.182, "c": 4.983}, "sites": [["Zr", "8j", 0.1226, 0.1416, 0], ["Cr", "8g", 0, 0.3098, 0.25], ["Cr", "8j", 0.2456, 0.4391, 0], ["Si", "4a", 0, 0, 0.25], ["Si", "8j", 0.0744, 0.5633, 0], ["Si", "8j", 0.2062, 0.7882, 0]], "relaxed_in": "r²SCAN", "starting_structure": "a measured one from the Crystallography Open Database"}, "values": {"formation_energy_with_its_atom_put_in_its_element_eV": 2.94, "the_same_with_no_atom_moved_eV": 3.43, "element_as": "ω-Zr (space group P6/mmm, lower in r²SCAN than its usual form)", "change_of_net_moment_muB": 0.1}, "ground_state": {"method": "r²SCAN", "program": "dft", "energy_above_hull_meV_per_atom": 18, "magnetic_order": "antiferromagnetic"}, "notes_on_the_results": {"notes": ["Relaxing moves the nearest atoms: 7 Si by 0.06 to 0.28 Å inwards; 5 Cr by under 0.01 Å on average; 2 Zr by 0.07 Å inwards.", "A learned potential (PET-OMat) gave DFT its first guess, and found no other low minimum by pushing the atoms around this vacancy.", "The remaining notes are on the crystal's structure and ground state.", "In its magnetic order, a distortion shifts atoms by up to 0.03 Å, which is averaged out in the structure that is given."]}, "run_times": {"this_property": ["The learned potential PET-OMat, relaxations of a supercell with a vacancy (87 atoms, 1 defect position): 29 s on 16 vCPUs (AMD EPYC).", "r²SCAN relaxation in a fixed cell, 2 runs (18 k-points, spin-polarised, 5 steps): 4.1 min (87 atoms) and 4.1 min (88 atoms) on 16 vCPUs (AMD EPYC).", "r²SCAN single point, 3 runs (spin-polarised): from 33 s (22 atoms, 72 k-points) to 3.7 min (22 atoms, 560 k-points) on 16 vCPUs (AMD EPYC), summing to 7.0 min.", "r²SCAN single point (87 atoms, 140 k-points, spin-polarised): 10 min on 32 vCPUs (AMD EPYC).", "Together these used 9.5 vCPU-hours.", "Its runs, timed or not, include those on the perfect crystal, but not any shared ones behind its element's energy."]}}